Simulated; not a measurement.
{"formula": "Ca3Rh2Ge7", "space_group": "Cmmm", "property": "plasma frequency and Fermi velocity", "method": {"name": "r²SCAN", "program": "The DFT code and BoltzTraP2 26.3.1", "known_error": "In our tests on 28 metals, its plasma frequencies missed the measured ones by 13% in the median and were mostly too high, most of all in the magnets Fe and FeSn, at 1.7 and 2.6 times the measured."}, "notes": ["BoltzTraP2 interpolated the bands from 1076 irreducible k-points. The sums over the Fermi surface are at 300 K, without spin–orbit coupling. The plasma frequency is Drude's, unscreened. All electrons are taken to have one mean free path λ, which isn't calculated. Correlations that make electrons heavier are left out."], "structure": {"cell": {"a": 4.224, "b": 25.714, "c": 4.4}, "sites": [["Ca", "2a", 0, 0, 0], ["Ca", "4j", 0, 0.3183, 0.5], ["Rh", "4i", 0, 0.1276, 0], ["Ge", "2c", 0.5, 0, 0.5], ["Ge", "4i", 0, 0.2215, 0], ["Ge", "4i", 0, 0.4181, 0], ["Ge", "4j", 0, 0.0836, 0.5]], "relaxed_in": "r²SCAN", "starting_structure": "a calculated one from the Alexandria database"}, "values": {"plasma_frequency_eV": 4.32, "rms_fermi_velocity_1e5_m_per_s": 5.99, "resistivity_times_mean_free_path_1e-16_ohm_m2": 16.7, "lowest_plasma_frequency_eV": 2.45, "highest_plasma_frequency_eV": 5.01, "resistivity_times_mean_free_path_along_best_axis_1e-16_ohm_m2": 12.1, "resistivity_times_mean_free_path_along_worst_axis_1e-16_ohm_m2": 48.3}, "ground_state": {"method": "r²SCAN", "program": "dft", "energy_above_hull_meV_per_atom": 103, "magnetic_order": "none"}, "notes_on_the_results": {"notes": ["The plasma frequency is 5.01 eV along c, 4.98 along a and 2.45 along b, with a root mean square of 4.32. On their own k-mesh, these sums have 0.40 states per eV and atom at the Fermi level.", "The resistivity times λ is 12.1 × 10⁻¹⁶ Ω m² along a, 13.1 along c and 48.3 along b, with a harmonic mean of 16.7."]}, "run_times": {"this_property": ["r²SCAN single point with band energies, 7 runs (12 atoms, 243 k-points): from 11 s (bands at 85 k-points) to 34 s (bands at 1,076 k-points) on 16 vCPUs, summing to 2.9 min.", "BoltzTraP2, band interpolation and Boltzmann transport, 4 runs (12 atoms, 6 bands): from 4 s (440 irreducible k-points) to 10 s (1,076 irreducible k-points) on 4 vCPUs (AMD EPYC), summing to 24 s.", "Together these used 48 vCPU-minutes."]}}